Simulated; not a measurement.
{"formula": "K2Li(SCN)3", "space_group": "Pna2_1", "property": "spin–orbit splittings at the band edges", "method": {"name": "r²SCAN with spin–orbit coupling", "program": "dft", "known_error": "In our tests on 11 semiconductors with no atom heavier than tellurium, r²SCAN's split-off energies were typically 5% under the measured ones (in Carrier and Wei, arXiv:cond-mat/0403409), while its gaps are usually too narrow, and its spin splittings have had only one test against measurement (Sakano et al., arXiv:1205.3005)."}, "notes": ["The bands, and so the gap, were made self-consistent with spin–orbit coupling, with no atom moved.", "Coordinates of k are in the reciprocal axes of the conventional cell.", "The remaining notes are on the crystal's structure and ground state.", "The gap in r²SCAN is typically 20 to 30% too narrow, by our tests."], "values": {"r²SCAN_gap_without_the_coupling_eV": 4.89, "r²SCAN_gap_with_the_coupling_eV": 4.88, "valence_top_at": "zone-boundary point k = (0.5, 0, 0)", "conduction_bottom_at": "near k = (0, 0.42, 0)", "valence_spin_splitting_meV": 0, "conduction_spin_splitting_meV": 3}, "structure": {"cell": {"a": 12.091, "b": 9.506, "c": 8.515}, "sites": [["K", "4a", 0.1713, 0.118, 0], ["K", "4a", 0.1764, 0.1341, 0.4999], ["Li", "4a", 0.0853, 0.4655, 0.6466], ["C", "4a", 0.042, 0.7695, 0.2571], ["C", "4a", 0.1142, 0.7498, 0.7473], ["C", "4a", 0.1325, 0.4347, 0.2934], ["N", "4a", 0.0486, 0.2755, 0.7457], ["N", "4a", 0.1437, 0.4319, 0.4306], ["N", "4a", 0.161, 0.6413, 0.7407], ["S", "4a", 0.0478, 0.8988, 0.7554], ["S", "4a", 0.1155, 0.4388, 0.1038], ["S", "4a", 0.1667, 0.8319, 0.272]], "relaxed_in": "r²SCAN", "starting_structure": "a calculated one from the Materials Project"}, "ground_state": {"method": "r²SCAN", "program": "dft", "energy_above_hull_meV_per_atom": 59, "magnetic_order": "none"}, "notes_on_the_results": {"notes": ["Without the coupling, neither edge is a threefold level that lies clear of the other bands, so no split-off energy is given.", "Spins at the valence edge: the band's two branches lie within 1 meV of each other. At the zone-boundary point k = (0.5, 0, 0) the level is fourfold, or nearly, so no one linear coefficient describes it. In the directions that were tried, a step of 0.004 Å⁻¹ parts the two levels nearest the gap as an α of up to 0.05 eV Å would, which doesn't count.", "Spins at the conduction edge: the band's two branches lie 2.6 meV apart. The edge lies 0.055 Å⁻¹ from the zone-boundary point k = (0, 0.5, 0), where time reversal makes them meet, and 4.1 meV lower than the band there. That is more than the splitting, so the edge has been moved by something else, and no linear coefficient describes it."]}, "run_times": {"this_property": ["r²SCAN+SOC single point with band energies (48 atoms, 12 k-points, with a search for the band edges over many further k-points): 4.1 min on 16 vCPUs (AMD EPYC)."]}}